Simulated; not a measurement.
{"formula": "CsLiN2H4S2O6", "space_group": "P-1", "property": "large polarons", "method": {"name": "r²SCAN, by Fröhlich's model and Feynman's solution of it, from the band masses, the Born charges and the vibrations at Γ", "program": "dft", "known_error": "In our tests on six simple semiconductors and halides, the electrons' coupling lay within 20% of the value that follows from measurements in five (listed by Devreese, arXiv:cond-mat/0004497) and was half of it in CuCl (whose measured phonon we took from memory), and holes, edges of d or f bands and compounds of Pb, Bi or Po weren't tested."}, "notes": ["Masses are in electron masses, at the polar phonons' energy from each band edge, and α is the Fröhlich coupling. The model leaves out short-range forces, which can trap a carrier whatever its α.", "Here k is in the reciprocal vectors of the cell that is given.", "The remaining notes are on the crystal's structure and ground state.", "The gap in r²SCAN is typically 20 to 30% too narrow, by our tests."], "values": {"electron_frohlich_coupling": 3.91, "electron_polaron_binding_meV": 142, "electron_polaron_mass_m_e": 1.3, "hole_frohlich_coupling": 16.0, "hole_polaron_binding_meV": null, "hole_polaron_mass_m_e": null, "mean_longitudinal_polar_phonon_meV": 34}, "structure": {"cell": {"a": 5.524, "b": 7.889, "c": 9.917, "alpha": 75.34, "beta": 76.34, "gamma": 87.4}, "sites": [["Cs", "2i", 0.1919, 0.2514, 0.0885], ["Li", "2i", 0.3537, 0.1123, 0.7092], ["N", "2i", 0.1352, 0.605, 0.3489], ["N", "2i", 0.1507, 0.8444, 0.5512], ["H", "2i", 0.0224, 0.4655, 0.6391], ["H", "2i", 0.1099, 0.7731, 0.4857], ["H", "2i", 0.1926, 0.9708, 0.4945], ["H", "2i", 0.2827, 0.5244, 0.3606], ["S", "2i", 0.1976, 0.7429, 0.1882], ["S", "2i", 0.3941, 0.7595, 0.6127], ["O", "2i", 0.0237, 0.1481, 0.8138], ["O", "2i", 0.2439, 0.6482, 0.0764], ["O", "2i", 0.3234, 0.5784, 0.6866], ["O", "2i", 0.3858, 0.2271, 0.507], ["O", "2i", 0.4173, 0.8417, 0.1849], ["O", "2i", 0.4265, 0.867, 0.708]], "relaxed_in": "r²SCAN", "starting_structure": "a measured one from the Crystallography Open Database"}, "ground_state": {"method": "r²SCAN", "program": "dft", "energy_above_hull_meV_per_atom": 73, "magnetic_order": "none"}, "notes_on_the_results": {"notes": ["ε∞ is 2.31 and ε₀ is 5.05, and 1/ε∞ − 1/ε₀, as a mean over directions, is 0.233. The longitudinal polar modes that screen most lie between 9 and 156 meV. One mean stands for them only roughly.", "Electrons, at Γ: the conductivity mass is 0.53, and α uses ⟨√m⟩² = 0.53. Summed over the polar modes, α is 3.91, and with a mean phonon of 34 meV the length √(ħ/2mω) is 14.5 Å. The polaron is bound by 142 meV, and its mass is 1.3.", "Holes, at the zone-boundary point k = (0, 0.5, 0.5): the conductivity mass is 7.6, and α uses ⟨√m⟩² = 9.0. Summed over the polar modes, α is 15.96, and with a mean phonon of 34 meV the length √(ħ/2mω) is 3.5 Å. The polaron is bound by 1020 meV, and its mass is 13000. With the band's anisotropy, the coupling adds to the polaron's mass, to first order, as α = 22.47 would in a round band. By direction and band, the masses run from about 3.0 to 38 or more, so one mass stands for them only roughly. The polaron's binding and mass count as no value, since so strongly coupled a carrier may well trap itself and hop, which a large polaron's model doesn't describe. Many carriers would lie further from the edge than the band was followed, so the conductivity mass and the polaron's mass are rough. Another valley at the zone-boundary point k = (0.5, 0, 0.5), 0.06 eV further from the gap, is left out. At Γ the valence bands are within 0.03 eV of this edge, which a parabola with that conductivity mass wouldn't be, so the holes' values are rough.", "Each band within 0.12 eV of an edge is calculated out to 0.4 Å⁻¹ from it, and interpolated smoothly between the calculated directions. The conductivity mass is from the carriers' mean squared speed in those bands, by Boltzmann's weights. Their kT is set to two fifths of the phonons' energy, so that a parabolic band's current would be carried at that energy.", "For the coupling and the range of masses, a band is taken as a parabola in each direction, which understates α and the polaron's mass where it flattens further out. Where it doesn't reach the phonons' energy, the parabola is fitted where it comes nearest to that, and is rough. In the coupling, a split-off band counts by its Boltzmann factor at 300 K, or is left out if it's over 0.04 eV away and flat in some direction. A polaron's mass is the conductivity mass times the factor that Feynman's whole solution gives for the ellipsoid that best fits its band."]}, "run_times": {"this_property": ["r²SCAN DFPT Γ-point phonons, permittivity and Born charges with their ground state (32 atoms, 24 k-points, further k-points of its own for the field's response): 83 s on 16 vCPUs (Intel Xeon).", "r²SCAN single point with band energies, 5 runs (32 atoms, 24 k-points): from 6 s (bands at 22 k-points) to 31 s (bands at 189 k-points) on 16 vCPUs, summing to 69 s.", "Together these used 41 vCPU-minutes."]}}